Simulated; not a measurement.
{"formula": "TlCeP2S6", "space_group": "P2_1/c", "property": "magnetic ground state among collinear orders", "method": {"name": "r²SCAN", "program": "dft", "known_error": "On compounds of Ce, Yb and the actinides in our tests, it told rightly whether a magnet has a net moment or is an antiferromagnet in 29 of 41, and gave moments to 30 of 43 that have no magnetic order."}, "notes": ["The moments are spins alone, and a site's is that within a sphere whose radius is about 0.4 of its atom's shortest bond.", "The values with spin–orbit coupling rest on a further run, with no atom moved and the spins started along c. All the others leave it out. A small change in Ce's spin doesn't show that the coupling matters little.", "r²SCAN leaves the 4f electron of trivalent Ce at the Fermi level, which can make an insulator a metal. A partly filled 4f shell has several states in r²SCAN, and a calculation can end in one that is up to 0.1 eV per atom above the lowest.", "The moment on Ce is the spin alone, without the orbital moment, which opposes the spin and is usually larger."], "caution": "Some of these results are doubtful; see the notes after them.", "structure": {"cell": {"a": 12.151, "b": 7.536, "c": 11.407, "beta": 109.36}, "sites": [["Tl", "4e", 0.1272, 0.0952, 0.373], ["Ce", "4e", 0.352, 0.6071, 0.5975], ["P", "4e", 0.2128, 0.621, 0.2703], ["P", "4e", 0.3302, 0.0988, 0.7563], ["S", "4e", 0.1193, 0.5252, 0.3711], ["S", "4e", 0.1337, 0.7064, 0.0953], ["S", "4e", 0.2279, 0.215, 0.1449], ["S", "4e", 0.3268, 0.6905, 0.865], ["S", "4e", 0.4104, 0.1846, 0.9329], ["S", "4e", 0.4467, 0.5202, 0.1872]], "relaxed_in": "r²SCAN", "starting_structure": "a calculated one from the Materials Project"}, "values": {"magnetic_order": "ferromagnetic", "kind_of_order_is_decided_in_this_method": false, "net_moment_μB_per_formula_unit": 1.0, "magnetisation_T": 0.047, "site_moments_μB": {"Ce": 1.0}, "with_spin_orbit": {"sizes_of_spin_moments_μB": {"Ce": 0.99}, "net_spin_moment_μB_per_formula_unit": 0.99}, "without_it_on_the_same_k_points": {"sizes_of_spin_moments_μB": {"Ce": 1.0}, "net_spin_moment_μB_per_formula_unit": 1.0}, "list_of_orders": [{"order": "spins opposed in all of the Ce–Ce pairs at 5.08 Å, none at 5.56 Å and all at 6.10 Å", "energy_meV_per_magnetic_atom": 0.0}, {"order": "parallel spins", "energy_meV_per_magnetic_atom": 0}, {"order": "spins opposed in all of the Ce–Ce pairs at 5.08 Å, all at 5.56 Å and none at 6.10 Å", "energy_meV_per_magnetic_atom": 0.2}, {"order": "spins opposed in none of the Ce–Ce pairs at 5.08 Å, all at 5.56 Å and all at 6.10 Å", "energy_meV_per_magnetic_atom": 0.2}]}, "ground_state": {"method": "r²SCAN", "program": "dft", "energy_above_hull_meV_per_atom": 0}, "notes_on_the_results": {"notes": ["By their coarse meshes of k-points, the list's energies can be several meV off.", "The lowest orders that were compared lie within 1 meV per magnetic atom of each other, so in this method the crystal would order only below about 10 K, if at all, unless other pairs of spins couple more strongly.", "The magnetic order is undecided, since the lowest states are too close to rank with confidence. One of them has opposed spins and no net moment, and the values are for another. The pairs that S bridges at over 140° are Ce–S–Ce at 6.10 Å (158°).", "This is the lowest state found from 14 collinear starts. The list's distances and energies, per Ce, are from rougher runs with fewer k-points, on the structure relaxed from parallel spins. The list leaves out further states, from +0.2 up.", "Beside the open 4f shell of trivalent Ce, the gap in r²SCAN usually opens at the 4f levels, and one of this size was typically a third of HSE06's in our tests."]}}